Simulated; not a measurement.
{"formula": "SrFeCoP2", "space_group": "I-4m2", "property": "electric field gradients and quadrupole couplings", "method": {"name": "r²SCAN", "program": "dft", "known_error": "In our tests on 74 crystals, 83 quadrupole couplings of various elements lay typically 10% from the measured ones, and within 25% four times in five, though small ones can be far off."}, "notes": ["The gradients are for atoms at rest. Vzz is the tensor's principal value of largest size. A coupling is the size of eQVzz/h, for the isotope's tabulated quadrupole moment Q (Stone, IAEA, INDC(NDS)-0833, 2021).", "The remaining notes are on the crystal's structure and ground state.", "r²SCAN puts the magnetic metals Cr, Fe and Co too low in energy beside many of their compounds, so one that has been made can seem unstable, most of all where that element is among its competing phases."], "caution": "Some of these results are doubtful; see the notes after them.", "structure": {"cell": {"a": 3.724, "c": 11.764}, "sites": [["Sr", "2a", 0, 0, 0], ["Fe", "2c", 0, 0.5, 0.25], ["Co", "2d", 0, 0.5, 0.75], ["P", "4e", 0, 0, 0.3469]], "relaxed_in": "r²SCAN", "starting_structure": "a calculated one from the Open Quantum Materials Database"}, "values": {"sites": {"Sr": {"Vzz_1e21_V_per_m2": -3.77, "asymmetry": 0.0, "isotope": "87Sr", "quadrupole_coupling_size_MHz": 27.8, "highest_NQR_line_MHz": 4.63}, "Fe": {"Vzz_1e21_V_per_m2": -1.31, "asymmetry": 0.0}, "Co": {"Vzz_1e21_V_per_m2": -1.12, "asymmetry": 0.0, "Vzz_axis": "along c", "isotope": "59Co", "quadrupole_coupling_size_MHz": 11.3, "highest_NQR_line_MHz": 2.43}, "P": {"Vzz_1e21_V_per_m2": 0.92, "asymmetry": 0.15}}}, "ground_state": {"method": "r²SCAN", "program": "dft", "energy_above_hull_meV_per_atom": 15, "magnetic_order": "none"}, "notes_on_the_results": {"notes": ["By Löwdin's projections, Co's d orbitals hold 8.01 electrons, and dxy + dx²−y² − (dxz + dyz)/2 − dz² is −0.21, with z along the axis of Vzz. These counts move charge from anions to cations, so they compare only between sites with like neighbours, and to about 0.03 electron. A positive imbalance makes Vzz more positive, but uneven p orbitals, which aren't counted, often outweigh it.", "At Sr, Fe and P, a coarser mesh of k-points may change the gradient by up to a quarter, or by 0.04 × 10²¹ V/m² where it is small."]}, "run_times": {"this_property": ["r²SCAN single point with electric field gradients (5 atoms, 6,561 k-points): 18 s on 16 vCPUs (AMD EPYC).", "r²SCAN single point with electric field gradients (5 atoms, 2,304 k-points): 27 s on 4 vCPUs (AMD EPYC).", "r²SCAN single point (5 atoms, 1,125 k-points): 25 s on 4 vCPUs (AMD EPYC).", "Together these used 8.3 vCPU-minutes."]}}